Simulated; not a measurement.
{"material": "amorphous Al₆₉Si₃₁ oxide", "nominal_atomic_percent": {"Al": 25.99, "O": 62.34, "Si": 11.68}, "how_its_cells_were_made": "The learned potential PET-MAD-S 1.6 cooled 6 melts of about 100 atoms (starting temperature 3700 to 4400 K) at 81 to 96 K/ps, with its pressure corrected to DFT's, to 45% of their starting temperature, and then to 300 K in a few ps. VASP, in r²SCAN+rVV10 without spin, then relaxed each glass's atoms and volume at 0 K. Springs kept the hot anions from pairing. So fast a quench leaves more disorder than a real glass has, and the composition may really crystallise or unmix.", "cells": 6, "density": {"method": "The volume that VASP's r²SCAN+rVV10 gave after the learned potential's quench.", "known_error": "It was 4% from the measured density (root mean square) in 45 oxide glasses and dense films.", "g_per_cm3": 2.9}, "thermal_conductivity": {"method": "Calculated by the harmonic theory of Allen and Feldman, in r²SCAN+rVV10 without spin, by our plane-wave PAW DFT code. That relaxed each cell's atoms again at its volume, to 0.003 eV/Å, and found its force constants by perturbation theory, at 500 eV and Γ. They were interpolated to 4×4×4 wavevectors, with the long-ranged forces of the Born charges. A mode's diffusivity sums its couplings to the others by the heat flux, and we gave that sum's delta function a Gaussian's standard deviation of 1.5 to 1.6 meV, which is four spacings of the lower half of the modes. The modes have Bose–Einstein statistics, and the structure is frozen at every temperature. Anharmonicity, the long free paths of sound waves, any electrons' heat and a film's interfaces are left out.", "known_error": "It usually reads low, and it failed its check on films. For about 55 bulk oxide glasses at room temperature, it gave a median 0.8 of the measured value, and 0.65 to 1.1 for eight in ten. About a quarter of those were measured as diffusivities, which we multiplied by our own heat capacities. For 19 oxide and nitride films the median was 0.8 too, but that range was 0.5 to 1.6, and it predicted the changes between one laboratory's films no better than assuming none. In–Zn and In–Ga–Zn oxides read 0.45 to 0.75, and no oxide of Hf or Zr could be checked. Other temperatures are nearly unchecked, and the cold values can be much lower still, as Si₃N₄'s was at 100 K.", "numerical_tests": "In tests on three to fourteen oxide cells each, other k-points, a higher cutoff or HSE06 moved the value at 300 K by under 2%. Twice the atoms moved Al₂O₃'s by 2%, and SiO₂'s by −1 ± 8%. VASP's force constants, with our own sum, agreed within 3% in two cells.", "cautions": ["Some of these results are doubtful; see the notes after them."], "at_300_k_w_per_m_k": 1.22, "its_standard_error_over_the_cells": 0.02, "by_cell_at_300_k_w_per_m_k": {"1": 1.23, "2": 1.16, "3": 1.23, "4": 1.28, "5": 1.18, "6": 1.21}, "thermal_diffusivity_at_300_k_mm2_per_s": 0.546, "by_temperature_w_per_m_k": {"100 K": 0.503, "150 K": 0.766, "200 K": 0.964, "250 K": 1.11, "300 K": 1.22, "400 K": 1.36, "500 K": 1.44, "600 K": 1.49}, "notes_on_the_results": {"cautions": ["In cell 2, some interpolated modes away from Γ are imaginary, and are left out."]}}, "minimum_thermal_conductivity": {"method": "Cahill and Pohl's formula, for comparison, with the speeds of sound from Voigt's averages of VASP's r²SCAN+rVV10 elastic constants. For those a learned potential proposed how the ions follow a strain.", "known_error": "For about 75 oxides and nitrides, the value at 300 K was a median 1.0 times the measured one, and 0.7 to 1.6 for eight in ten. Such cells' Young's moduli average about a fifth under the measured ones, so the speeds are probably a tenth low.", "longitudinal_and_transverse_speeds_km_per_s": [7.09, 3.96], "at_300_k_w_per_m_k": 1.3, "at_high_temperature_w_per_m_k": 1.6}, "thermodynamics": {"method": "Our harmonic sums over the same r²SCAN+rVV10 modes of our DFT code, at constant volume.", "known_error": "They weren't checked against measurements. They leave out anharmonicity, expansion, the glass transition and the configurational entropy.", "heat_capacity_j_per_g_k": {"100 K": 0.238, "150 K": 0.405, "200 K": 0.55, "250 K": 0.671, "300 K": 0.769, "400 K": 0.91, "500 K": 1.0, "600 K": 1.06}, "vibrational_entropy_at_300_k_j_per_k_and_mole_of_atoms": 13.5, "zero_point_energy_mev_per_atom": 95.5}, "vibrations": {"method": "Our sums over the same harmonic r²SCAN+rVV10 modes and Allen–Feldman diffusivities of our DFT code, with the cells pooled. A participation ratio is 1 where all atoms share a mode's energy equally.", "known_error": "They weren't checked against measurements. In four cells of various glasses, VASP's wavenumbers agreed within about 5 cm⁻¹ (root mean square). So small a cell describes the lowest band poorly, and overstates a localised mode's participation ratio.", "columns": ["per cent of the modes", "their mean diffusivity in mm²/s", "per cent of the conductivity at 300 K", "their mean participation ratio at Γ", "per cent of the infrared intensity at Γ, by the Born charges of every cell"], "by_wavenumber_per_cm": {"0 to 100": [3.4, 1.09, 10.7, 0.37, 0.5], "100 to 200": [11.2, 0.737, 23.1, 0.48, 1.6], "200 to 300": [13.6, 0.631, 22.3, 0.48, 3.8], "300 to 400": [14.0, 0.541, 17.7, 0.49, 7.4], "400 to 500": [11.6, 0.455, 10.7, 0.47, 10.5], "500 to 600": [9.9, 0.385, 6.4, 0.39, 10.2], "600 to 700": [9.5, 0.337, 4.4, 0.37, 13.9], "700 to 800": [8.1, 0.276, 2.5, 0.3, 14.1], "800 to 900": [5.8, 0.208, 1.0, 0.17, 12.0], "900 to 1000": [5.0, 0.153, 0.5, 0.12, 7.9], "1000 to 1100": [4.4, 0.145, 0.3, 0.09, 9.6], "1100 to 1200": [3.0, 0.184, 0.2, 0.07, 7.7], "1200 to 1300": [0.4, 0.142, 0.0, 0.03, 0.8]}}, "dielectric_response": {"method": "Perturbation theory in r²SCAN+rVV10 by our DFT code, on a shifted 2×2×2 mesh, with the ions' part from the harmonic modes at Γ. One soft mode can dominate that part in a cell, so these are medians over every cell.", "known_error": "These weren't themselves checked against measurements. In 356 oxide cells both constants were a median 2% above those of a method in VASP, whose static constant erred by about 25% against measured oxides. That one was 1.6 to 1.8 times too high for five of nine films with much La or Zr, and only 0.4 to 0.6 of the four highest measured constants, those of Nb₂O₅, SrTa₂O₆, LaLuO₃ and a bismuth borate.", "electronic_dielectric_constant": 2.62, "static_dielectric_constant": 7.86, "mean_born_charges_e": {"Al": 2.78, "O": -1.75, "Si": 3.15}}, "run_times": ["r²SCAN+rVV10 relaxation, perturbation theory with a field and Allen–Feldman sums in our DFT code, 6 runs (98 to 101 atoms): 330 to 357 s each on 16 vCPUs (AMD EPYC)."]}